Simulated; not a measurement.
{"formula": "MnTa2Se5", "space_group": "Cmcm", "property": "relaxed structure and formation energy", "method": {"name": "r²SCAN+rVV10", "program": "dft", "known_error": "On layered crystals in our tests, it missed measured formation enthalpies by 0.08 eV per atom and volumes by 1.9% on average. Its competing phases and elements may have used any of our builds. Put on one zero, their energies agreed within 0.13 meV per atom in nine of ten, but about one magnetic run in fifty ended in another state."}, "notes": ["The values with spin–orbit coupling rest on a further run, with no atom moved and the spins started along c. All the others leave it out.", "The hull is built from a list of measured and predicted phases of these elements, in the same method. Most of those were relaxed by a learned potential and then loosely by DFT, which in a few left the potential's cell as it was.", "In our tests the cohesive energies of 22 transition metals missed by 0.4 eV per atom on average, and a compound carries its elements' errors in proportion.", "The states at the Fermi level are averaged over about 0.1 eV.", "A label such as Se1 counts that element's sites, in the structure's order.", "The formation energy is relative to antiferromagnetic δ-Mn (lower in r²SCAN+rVV10 than its usual form), bcc Ta and trigonal Se.", "Without a U, r²SCAN+rVV10 can turn an insulating sulfide or selenide with moments into a metal, as r²SCAN did GaV₄S₈ in our tests, though most such metals had no gap in HSE06 either.", "r²SCAN+rVV10 can give a metal moments that are too large, or that the real one lacks, and can choose the wrong order."], "caution": "Some of these results are doubtful; see the notes after them.", "structure": {"cell": {"a": 3.566, "b": 13.36, "c": 15.554}, "sites": [["Mn", "4c", 0, 0.1763, 0.25], ["Ta", "8f", 0, 0.2835, 0.5894], ["Se", "4c", 0, 0.8015, 0.25], ["Se", "8f", 0, 0.0784, 0.1219], ["Se", "8f", 0, 0.3549, 0.0629]], "relaxed_in": "r²SCAN+rVV10", "before_relaxation": {"source": "a calculated one from the Open Quantum Materials Database", "space_group": "Cmcm", "cell": {"a": 3.343, "b": 13.921, "c": 15.833}, "sites": [["Mn", "4c", 0, 0.2069, 0.25], ["Ta", "8f", 0, 0.2777, 0.6114], ["Se", "4c", 0, 0.828, 0.25], ["Se", "8f", 0, 0.0865, 0.1416], ["Se", "8f", 0, 0.3494, 0.0457]]}}, "values": {"formation_energy_eV_per_atom": -0.819, "energy_above_hull_meV_per_atom": 117, "cohesive_energy_eV_per_atom": 5.03, "band_gap_eV": 0.0, "states_at_fermi_level_per_eV_per_atom": 0.26, "unenhanced_sommerfeld_coefficient_mJ_per_K2_per_mol_of_atoms": 0.62, "density_g_per_cm3": 7.28, "volume_Å3_per_atom": 23.16, "magnetic_order": "ferrimagnetic", "kind_of_order_is_decided_in_this_method": true, "net_moment_μB_per_formula_unit": 3.15, "formation_energy_with_spin_orbit_eV_per_atom": -0.816, "band_gap_with_spin_orbit_eV": 0.0, "states_at_fermi_level_with_spin_orbit_per_eV_per_atom": 0.27, "dimensions_of_bonding": 2, "is_polar": false, "nearest_neighbours_Å": {"Mn–Se": 2.38, "Ta–Se": 2.55}, "neighbours": {"Mn": "4 Se (2 at 2.38 and 2 at 2.44 Å) and 4 Ta at 3.12 Å [MnSe₄ tetrahedron, angles 94 to 113°]", "Ta": "6 Se at 2.55 to 2.74 Å, 2 Mn at 3.12 Å and 2 Ta at 3.42 Å [TaSe₆ octahedron, angles 81 to 97°]", "Se1": "2 Mn at 2.44 Å (94° apart) and 2 Ta at 2.74 Å", "Se2": "1 Mn at 2.38 Å and 2 Ta at 2.61 Å", "Se3": "3 Ta (1 at 2.55 and 2 at 2.60 Å)"}, "shortest_distances_of_other_pairs_Å": {"Mn–Mn": 3.57}, "lowest_mixture_of_other_formulas": [{"formula": "TaSe2", "space_group": "P6_3/mmc", "share_of_atoms": 0.75, "formation_energy_eV_per_atom": -0.938, "structure_is_from": "the Materials Project"}, {"formula": "MnSe", "space_group": "P6_3/mmc", "share_of_atoms": 0.25, "formation_energy_eV_per_atom": -0.93, "structure_is_from": "the Materials Project"}], "energy_above_that_mixture_meV_per_atom": 117}, "notes_on_the_results": {"notes": ["DFT reaches this structure both by itself and after a learned potential has taken the relaxation's first steps. No distortion of lower symmetry was looked for, except any that an order of spins or orbitals brings, so the crystal may be unstable against one.", "The crystal's relaxation moved far from the starting structure.", "Through its 4 Se, Mn shares edges with 4 Ta, and corners with 2 Mn (Mn–Se–Mn 94°). Through its 6 Se, Ta shares edges with 2 Mn and 4 Ta, and a corner with 1 Ta (Ta–Se–Ta 131°).", "The strongest bonds, judged by their lengths, form layers, and the shortest contact between those is Se–Se at 3.60 Å.", "Another structure of this formula, one built by analogy with a form of Ta₂NiSe₅, in space group Cmcm too, with much the same sites, lies 6 meV per atom above the crystal.", "It has no gap, as the valence and conduction bands overlap, by at least 0.42 eV.", "With spin–orbit coupling it has no gap, as the valence and conduction bands, of both spins together, overlap by at least 0.35 eV. Without it there is none, as they overlap by at least 0.39 eV. The two overlaps come from different k-points, so a change in them needn't all be the coupling's."]}, "run_times": {"relaxation_and_ground_state": ["The learned potential PET-OMat, first guess at the structure, which DFT may not use (16 atoms): 14 s on 4 vCPUs (AMD EPYC).", "r²SCAN+rVV10 single point, 2 runs (16 atoms, 40 k-points, spin-polarised): 42 to 58 s each on 4 vCPUs (Intel Xeon).", "r²SCAN+rVV10 single point, 9 runs (spin-polarised, light settings): from 18 s (16 atoms, 160 k-points) to 3.5 min (64 atoms, 40 k-points) on 16 vCPUs (Intel Xeon), summing to 12 min.", "r²SCAN+rVV10 relaxation, 9 runs (spin-polarised): from 26 s (16 atoms, 48 k-points, 5 steps) to 3.3 min (32 atoms, 160 k-points, 4 steps) on 16 vCPUs, summing to 15 min.", "r²SCAN+rVV10 single point with band energies, 3 runs (16 atoms, 320 k-points, spin-polarised): from 37 s (bands at 57 k-points) to 89 s (bands at 124 k-points) on 16 vCPUs, summing to 3.4 min.", "r²SCAN+rVV10 single point with density of states (16 atoms, 54 k-points, 432-point k-mesh for the density of states, spin-polarised): 40 s on 16 vCPUs (Intel Xeon).", "r²SCAN+rVV10+SOC single point with density of states (16 atoms, 54 k-points, 432-point k-mesh for the density of states): 2.6 min on 16 vCPUs (Intel Xeon).", "r²SCAN+rVV10+SOC single point with band energies (16 atoms, 54 k-points, bands at 20 k-points): 66 s on 16 vCPUs (Intel Xeon).", "Together these used 9.4 vCPU-hours."]}}